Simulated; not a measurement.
{"material": "monolayer WSSe (Se side down) on Pd(111)", "family": "contacts to monolayer semiconductors", "design": {"channel": "Se-down-WSSe", "contact": "Pd", "face": null}, "system": "monolayer WSSe (Se side down) on Pd(111)", "channel": "WSSe (Se side down)", "contact": "Pd", "contact_structure": "fcc", "contact_face": "(111)", "method": "One unstrained sheet on a slab of the contact, relaxed in r²SCAN+rVV10 by our DFT code, with 0.1 eV of Gaussian smearing, from a structure that the learned potential PET-MAD had chosen and relaxed. The free sheet's HSE06 band edges, with spin–orbit shifts from r²SCAN in VASP, are placed by the electrostatic potential at the sheet's innermost atoms. The values are the cells' weighted mean.", "check_against_measurements": {"summary": "Against published spectra of 18 monolayers on clean conductors (such as those of Bruix et al.), hole barriers were 0.20 eV off (root mean square, and 0.64 at worst), and the change from one channel to another 0.13 eV off, while three monolayer transistors' electron barriers (Xing et al. and Liu et al.) were 0.16 to 0.63 eV under the calculated ones. The change from one contact to another is much less sure: in those spectra it was 0.23 eV off, no better than predicting no change (0.20), and in devices, mostly of thicker flakes that were calculated as one sheet, it was 0.34 eV off against 0.42, a gain that rests on one laboratory's series, with only 5 of 14 large calculated changes measured at half their size or more. One more measured contact gave no result, as its relaxation didn't settle. A later comparison, with one spectrum each of MoSSe, WSSe, PtTe₂, phosphorene, arsenene and PbI₂ (such as that of Sakano et al.), was worse: their hole barriers were 0.38 eV off (0.73 for phosphorene), and a change of channel 0.41 eV, against 0.73 for predicting none. Beyond those, only the dichalcogenides of Mo and W, PtSe₂, InSe and GaSe were compared. The other properties, the metallic compounds and most of the other contacts weren't.", "properties": {"electron barrier": {"bar": "missed, with an error of 0.23 eV in a change of contact in spectra, against 0.20 for predicting no change, though it met the bar in devices and, over all the spectra, for a change of channel", "least_change_taken_as_resolved": "0.45 eV"}, "hole barrier": {"bar": "missed, with an error of 0.23 eV in a change of contact in spectra, against 0.20 for predicting no change, though it met the bar in devices and, over all the spectra, for a change of channel", "least_change_taken_as_resolved": "0.45 eV"}}, "failed": {"a barrier's change between two contacts, against spectra": "an error in a change of 0.23 eV, against a bar of 0.40 and 0.20 for predicting no change, though it beat that against devices"}}, "limits": "This is an ideal, clean and static contact to an undoped sheet, unlike a metal that is evaporated straight onto one. The free sheet's edges are moved rigidly, which leaves out the contact's screening of the gap and the mixing of their states. Barriers read from transistors can be far lower. Only pure Fe, Co and Ni have spin, and no charge density wave is looked for, though a contact's free top layer can relax into one. The sheet can shift one thin slab's work function by up to about 0.3 eV.", "notes": ["its edges are moved with the potential at its middle, so once carriers enter a band that lies on one side, the barriers can be off by about 0.3 eV"], "caution": "Some of these results are doubtful; see the notes after them.", "definitions": "The electron barrier is the sheet's conduction edge less the Fermi level, and the hole barrier the Fermi level less its valence edge. The spacing is between the two facing planes of atoms. The work of separation parts the two without letting either relax.", "free_sheet": {"structure": "Janus 2H", "lattice_A": [3.233, 3.233], "ionisation_energy_eV": 5.216, "electron_affinity_eV": 3.286}, "values": {"electron_barrier_eV": 1.266, "hole_barrier_eV": 0.664, "work_function_of_slab_underside_eV": 5.285, "vacuum_level_change_on_adding_sheet_eV": -0.045, "rigid_work_of_separation_J_per_m2": 1.168, "spacing_between_outer_planes_A": 2.438}, "cells": [{"contact_thickness": "4 planes", "contact_strains": [0.0181, 0.0181], "area_A2": 27.16, "weight": 0.5, "values": {"electron_barrier_eV": 1.301, "hole_barrier_eV": 0.629, "work_function_of_slab_underside_eV": 5.307, "vacuum_level_change_on_adding_sheet_eV": -0.027, "rigid_work_of_separation_J_per_m2": 1.149, "spacing_between_outer_planes_A": 2.451}, "largest_force_eV_per_A": 0.007, "structure_from_learned_potential": {"cell_A": [[0.0, 5.6, 0.0], [-4.849, -2.8, 0.0], [0.0, 0.0, 26.306]], "symbols": ["W", "S", "Se", "W", "S", "Se", "W", "S", "Se", "Pd", "Pd", "Pd", "Pd", "Pd", "Pd", "Pd", "Pd", "Pd", "Pd", "Pd", "Pd", "Pd", "Pd", "Pd", "Pd"], "positions_A": [[-4.852, 2.816, 17.762], [-4.852, 4.678, 19.306], [-4.852, 4.706, 16.064], [-1.62, 2.817, 17.777], [-1.614, 4.686, 19.306], [-1.64, 4.671, 16.062], [-3.235, 5.617, 17.777], [-3.24, 7.486, 19.306], [-3.216, 7.471, 16.062], [0.001, 2.774, 13.667], [-2.446, 1.407, 13.668], [-0.0, -0.003, 13.652], [-2.407, -1.388, 13.666], [-4.041, 1.4, 11.436], [-1.616, 2.8, 11.436], [-4.041, -1.4, 11.436], [-1.616, 0.0, 11.436], [-3.233, 2.8, 9.23], [-0.808, 4.2, 9.23], [-3.233, 0.0, 9.23], [-0.808, 1.4, 9.23], [-2.425, -1.4, 7.0], [0.0, 0.0, 7.0], [-2.425, 1.4, 7.0], [0.0, 2.8, 7.0]]}, "structure_after_dft": {"cell_A": [[0.0, 5.6, 0.0], [-4.849, -2.8, 0.0], [0.0, 0.0, 26.306]], "symbols": ["W", "S", "Se", "W", "S", "Se", "W", "S", "Se", "Pd", "Pd", "Pd", "Pd", "Pd", "Pd", "Pd", "Pd", "Pd", "Pd", "Pd", "Pd", "Pd", "Pd", "Pd", "Pd"], "positions_A": [[-4.852, 2.817, 17.802], [-4.853, 4.679, 19.334], [-4.852, 4.703, 16.095], [-1.62, 2.817, 17.808], [-1.615, 4.686, 19.335], [-1.636, 4.674, 16.094], [-3.235, 5.617, 17.81], [-3.24, 7.486, 19.335], [-3.219, 7.473, 16.094], [0.002, 2.778, 13.657], [-2.445, 1.409, 13.656], [-0.0, -0.001, 13.601], [-2.408, -1.386, 13.656], [-4.041, 1.4, 11.409], [-1.616, 2.8, 11.409], [-4.041, -1.4, 11.409], [-1.616, 0.0, 11.409], [-3.233, 2.8, 9.218], [-0.808, 4.2, 9.218], [-3.233, 0.0, 9.218], [-0.808, 1.4, 9.218], [-2.425, -1.4, 6.996], [0.0, 0.0, 6.996], [-2.425, 1.4, 6.996], [0.0, 2.8, 6.996]]}}, {"contact_thickness": "5 planes", "contact_strains": [0.0181, 0.0181], "area_A2": 27.16, "weight": 0.5, "values": {"electron_barrier_eV": 1.232, "hole_barrier_eV": 0.698, "work_function_of_slab_underside_eV": 5.262, "vacuum_level_change_on_adding_sheet_eV": -0.062, "rigid_work_of_separation_J_per_m2": 1.187, "spacing_between_outer_planes_A": 2.424}, "largest_force_eV_per_A": 0.02, "structure_from_learned_potential": {"cell_A": [[0.0, 5.6, 0.0], [-4.849, -2.8, 0.0], [0.0, 0.0, 28.525]], "symbols": ["W", "S", "Se", "W", "S", "Se", "W", "S", "Se", "Pd", "Pd", "Pd", "Pd", "Pd", "Pd", "Pd", "Pd", "Pd", "Pd", "Pd", "Pd", "Pd", "Pd", "Pd", "Pd", "Pd", "Pd", "Pd", "Pd"], "positions_A": [[-4.849, 2.821, 19.981], [-4.848, 4.682, 21.524], [-4.848, 4.71, 18.283], [-1.616, 2.821, 19.996], [-1.61, 4.691, 21.525], [-1.636, 4.675, 18.28], [-3.232, 5.621, 19.996], [-3.236, 7.491, 21.525], [-3.212, 7.475, 18.28], [0.001, 2.774, 15.888], [-2.447, 1.407, 15.889], [-0.001, -0.003, 15.873], [-2.407, -1.388, 15.888], [-4.041, 1.4, 13.652], [-1.616, 2.8, 13.652], [-4.041, -1.4, 13.652], [-1.616, 0.0, 13.652], [-3.233, 2.8, 11.438], [-0.808, 4.2, 11.438], [-3.233, 0.0, 11.438], [-0.808, 1.4, 11.438], [-2.425, -1.4, 9.231], [0.0, 0.0, 9.231], [-2.425, 1.4, 9.231], [0.0, 2.8, 9.231], [-1.616, 0.0, 7.0], [-4.041, -1.4, 7.0], [-1.616, 2.8, 7.0], [-4.041, 1.4, 7.0]]}, "structure_after_dft": {"cell_A": [[0.0, 5.6, 0.0], [-4.849, -2.8, 0.0], [0.0, 0.0, 28.525]], "symbols": ["W", "S", "Se", "W", "S", "Se", "W", "S", "Se", "Pd", "Pd", "Pd", "Pd", "Pd", "Pd", "Pd", "Pd", "Pd", "Pd", "Pd", "Pd", "Pd", "Pd", "Pd", "Pd", "Pd", "Pd", "Pd", "Pd"], "positions_A": [[-4.849, 2.821, 20.0], [-4.849, 4.684, 21.531], [-4.847, 4.708, 18.292], [-1.616, 2.822, 20.006], [-1.612, 4.69, 21.531], [-1.633, 4.68, 18.29], [-3.232, 5.622, 20.009], [-3.235, 7.491, 21.531], [-3.216, 7.477, 18.29], [0.001, 2.778, 15.877], [-2.443, 1.41, 15.877], [-0.0, -0.002, 15.834], [-2.407, -1.388, 15.877], [-4.041, 1.4, 13.63], [-1.616, 2.8, 13.63], [-4.041, -1.4, 13.63], [-1.616, 0.0, 13.63], [-3.233, 2.8, 11.43], [-0.808, 4.2, 11.43], [-3.233, 0.0, 11.43], [-0.808, 1.4, 11.43], [-2.425, -1.4, 9.236], [0.0, 0.0, 9.236], [-2.425, 1.4, 9.236], [0.0, 2.8, 9.236], [-1.616, 0.0, 7.018], [-4.041, -1.4, 7.018], [-1.616, 2.8, 7.018], [-4.041, 1.4, 7.018]]}}], "notes_on_the_results": {"notes": ["the sheet is polar, so its ionisation energy and affinity are those of the side that faces the contact; on the free sheet's far side the vacuum level differs from that side's by +0.71 eV, in r²SCAN", "the sheet is chemically bound, by over 1 J/m², so mixed states may lie in its gap, and the barriers only say where the free sheet's edges would lie"]}, "run_times": ["starting structure from the learned potential PET-MAD, 2 runs (25 to 29 atoms): 24 to 25 s each on 16 vCPUs (AMD EPYC).", "r²SCAN+rVV10 relaxation in our DFT code, 2 runs (25 to 29 atoms): 111 to 123 s each on 16 vCPUs (Intel Xeon).", "r²SCAN+rVV10 single point in our DFT code, 2 runs (25 to 29 atoms): 79 to 200 s each on 16 vCPUs (AMD EPYC, Intel Xeon).", "r²SCAN+rVV10 single points on the whole and its two parts in our DFT code, 2 runs (25 to 29 atoms): 90 to 92 s each on 16 vCPUs (Intel Xeon)."]}